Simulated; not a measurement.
{"formula": "LiSbBr6", "space_group": "C2/m", "property": "spin–orbit splittings at the band edges", "method": {"name": "r²SCAN with spin–orbit coupling", "program": "dft", "known_error": "In our tests on 11 semiconductors with no atom heavier than tellurium, r²SCAN's split-off energies were typically 5% under the measured ones (in Carrier and Wei, arXiv:cond-mat/0403409), while its gaps are usually too narrow, and its spin splittings have had only one test against measurement (Sakano et al., arXiv:1205.3005)."}, "notes": ["The bands, and so the gap, were made self-consistent with spin–orbit coupling, with no atom moved.", "The crystal has an inversion, which with time reversal keeps every level twofold, so no band's spins are split.", "Coordinates of k are in the reciprocal axes of the conventional cell."], "caution": "The crystal's structure or ground state is in some doubt; see the notes after the results.", "structure": {"cell": {"a": 8.462, "b": 13.144, "c": 6.679, "beta": 129.51}, "sites": [["Li", "2a", 0, 0, 0], ["Sb", "2c", 0, 0, 0.5], ["Br", "4i", 0.3169, 0, 0.5252], ["Br", "8j", 0.1593, 0.1364, 0.8576]], "relaxed_in": "r²SCAN+rVV10", "starting_structure": "a calculated one from the Alexandria database"}, "values": {"r²SCAN_gap_without_the_coupling_eV": 0.86, "r²SCAN_gap_with_the_coupling_eV": 0.87, "valence_top_at": "zone-boundary point k = (1, 0, −0.5)", "conduction_bottom_at": "Γ", "valence_spin_splitting_meV": 0, "valence_spin_splitting_coefficient_α_eV_Å": 0, "conduction_spin_splitting_meV": 0, "conduction_spin_splitting_coefficient_α_eV_Å": 0}, "ground_state": {"method": "r²SCAN+rVV10", "program": "dft", "energy_above_hull_meV_per_atom": 36, "magnetic_order": "none"}, "notes_on_the_results": {"notes": ["Without the coupling, neither edge is a threefold level that lies clear of the other bands, so no split-off energy is given.", "The remaining notes are on the crystal's structure and ground state.", "At its size, the gap in r²SCAN+rVV10 is typically 20 to 40% too narrow, by our tests, and can be under half the real one."]}, "run_times": {"this_property": ["r²SCAN single point, 2 runs (8 atoms): 8 s (36 k-points) and 16 s (144 k-points) on 4 vCPUs (Intel Xeon).", "r²SCAN single point with band energies (8 atoms, 72 k-points, bands at 139 k-points): 11 s on 16 vCPUs (Intel Xeon).", "r²SCAN single point with band energies (8 atoms, 72 k-points, bands at 10 k-points): 10 s on 4 vCPUs (Intel Xeon).", "r²SCAN+SOC single point with band energies (8 atoms, 60 k-points, with a search for the band edges over many further k-points): 14 s on 16 vCPUs (Intel Xeon).", "Together these used 8.9 vCPU-minutes."]}}